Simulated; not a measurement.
{"formula": "MoS2", "space_group": "P6_3/mmc", "property": "point defect", "of": {"defect": "interstitial Li"}, "method": {"name": "r²SCAN+rVV10 supercell at one k-point, searched from several starting structures in PBEsol, corrected for its size, and set against HSE06's band edges, with the energies of the states that are stable or nearly so from a larger supercell of 114 atoms", "program": "VASP 6.6.1, with our DFT code for the band edges and the permittivity, and pydefect 0.10.1 for the correction", "known_error": "This sort of defect wasn't checked systematically, but donors' levels deeper than 0.1 eV were 0.4 eV from measured ones on average, and anion vacancies' 0.6 eV; formation energies were 0.5 eV off for Schottky and Frenkel pairs, nearly all in halides, and a like calculation of neutral oxygen vacancies was 0.8 eV off; those tests had no larger supercell."}, "notes": ["Charges from +1 to −1 were calculated, in a supercell of 54 atoms whose images lie 9.5 Å apart. There, at one mean-value k-point, away from Γ, VASP relaxed nine defect structures with PBEsol, and then, with r²SCAN+rVV10, the best at each charge that the defect held. A relaxation stops, often at its first step in the second functional, once it is predicted to gain under 4 meV more in the first or 8 meV in the second, and that gain is counted. One that runs out of steps may have up to 50 meV left. The size correction (after Kumagai and Oba) uses a static permittivity of 5.8 to 14.8 by axis.", "Only its likeliest places were calculated, so a lower one may have been missed. Only the nearest neighbours are listed, so longer bonds may be left out."], "caution": "Some of these results are doubtful; see the notes after them.", "structure": {"cell": {"a": 3.173, "c": 12.435}, "sites": [["Mo", "2c", "1/3", "2/3", 0.25], ["S", "4f", "1/3", "2/3", 0.6249]], "relaxed_in": "r²SCAN+rVV10", "starting_structure": "a measured one from the Crystallography Open Database"}, "values": {"host_band_gap_eV": 1.47, "stable_charges": [1, 0], "transition_levels": [{"charges": "+1/0", "above_valence_band_eV": 1.38, "below_conduction_band_eV": 0.09, "kind": "shallow donor"}], "formation_energy_with_fermi_level_at_valence_band_top_eV": {"+1": -0.27, "0": 1.11}, "formation_energy_with_fermi_level_in_mid_gap_eV": 0.47, "growth_for_these_energies": {"favours_the_defect": "most", "chemical_potentials_from_elements_at_0_K_eV": {"Li": -1.65}, "in_equilibrium_with": ["solid Li₂S from the Materials Project", "solid Li₂Mo₃S₄ from the Materials Project"]}}, "ground_state": {"method": "r²SCAN+rVV10", "program": "our DFT code", "energy_above_hull_meV_per_atom": 0, "magnetic_order": "none"}, "notes_on_the_results": {"notes": ["Aligned by the mean electrostatic potential, HSE06's valence-band top lies 0.28 eV below r²SCAN+rVV10's, and its conduction-band bottom 0.18 eV above r²SCAN+rVV10's, whose gap is 1.02 eV with the supercell's settings. Unless it is said below, a deep level stays put while those edges move, so its depth changes by that edge's shift.", "With r²SCAN+rVV10, VASP also relaxed the states that are stable or nearly so in a larger supercell, of 114 atoms whose images lie 13.8 Å apart, and corrected them likewise. That changed their energies by +0.06 eV at +1. The results include those changes, while the structures and any other state's energy are the first cell's. Counting from the valence-band top, the first cell alone gave (+1/0) shallow, about 0.09 eV from the conduction-band bottom by a hydrogen-like model.", "The level (+1/0) is shallow: no deeper state of its electron was found by a search that began in PBEsol, and a hydrogen-like model with a calculated band mass of 0.78 free-electron masses binds it by roughly 0.09 eV.", "At a charge of +1, it has 6 S at 2.44 to 2.47 Å.", "From its element at 0 K, whatever else that would form, it costs 1.65 eV less.", "With the Fermi level at the valence-band top, the formation energy is 3.44 eV at a charge of −1. By these runs that charge is never stable, and in a larger cell the defect may not keep it.", "With the Fermi level less than 0.27 eV above the valence-band top its energy is below zero, so it would form until it had pushed the Fermi level back.", "The functionals r²SCAN+rVV10, HSE06 and DD-RSH-CAM agree that this defect can turn positive (a donor level), and that it is stable at a charge of +1 and 0. A level counts here however deep it is, and needn't dope the crystal. The one level that can be compared is (+1/0): r²SCAN+rVV10, HSE06 and DD-RSH-CAM make it shallow by the same hydrogen-like model, and differ by under 1% of the gap. These results aren't independent: each hybrid starts from r²SCAN+rVV10's structures and spins and tries no other charge, and r²SCAN+rVV10 takes HSE06's band edges.", "Across a series of dopants between the atoms in this crystal, r²SCAN+rVV10 and HSE06 mostly agree on the trend of the levels that both give as values. Among 18 dopants, 64 pairs of those levels have the same charges and lie at least 5% of the gap apart in some functional, and both put 55 of these pairs in the same order. That leaves out any level that one of them doesn't settle, on which they may agree less. On whether a dopant can turn positive, negative, both or neither anywhere in the gap, they agree for 22 of the 23 whose stable charges both give. DD-RSH-CAM has too few of those levels to be compared.", "The remaining notes are on the crystal's structure and ground state.", "At its size, the gap in r²SCAN+rVV10 is typically 20 to 40% too narrow, by our tests, and can be under half the real one."]}, "run_times": {"this_property": ["Our DFT code, r²SCAN single point, 2 runs (6 atoms): 4 s (98 k-points) and 9 s (432 k-points) on 4 vCPUs (Intel Xeon).", "Our DFT code, r²SCAN single point with band energies, 4 runs (6 atoms): from 7 s (98 k-points, bands at 8 k-points) to 11 s (98 k-points, bands at 79 k-points) on 4 vCPUs (Intel Xeon), summing to 34 s.", "Our DFT code, HSE06 single point with band energies (6 atoms, 243 k-points, bands at 4 k-points): 47 s on 16 vCPUs (Intel Xeon).", "Our DFT code, r²SCAN DFPT Γ-point phonons, permittivity and Born charges with their ground state (6 atoms, 243 k-points, further k-points of its own for the field's response): 12 s on 16 vCPUs (Intel Xeon).", "pydefect, finite-size charge corrections, 10 runs: 2 to 3 s each on 4 vCPUs (AMD EPYC), summing to 24 s.", "Its runs, timed or not, include those on the perfect crystal, and any on an element, but not those behind its hull of competing phases."]}}